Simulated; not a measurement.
{"formula": "La3Sc2Ga4", "space_group": "C2/m", "property": "electric field gradients and quadrupole couplings", "method": {"name": "r²SCAN", "program": "dft", "known_error": "In our tests on 74 crystals, 83 quadrupole couplings of various elements lay typically 10% from the measured ones, and within 25% four times in five, though small ones can be far off."}, "notes": ["The gradients are for atoms at rest. Vzz is the tensor's principal value of largest size. A coupling is the size of eQVzz/h, for the isotope's tabulated quadrupole moment Q (Stone, IAEA, INDC(NDS)-0833, 2021). A site's number counts its element's sites in the structure's order."], "caution": "Some of these results are doubtful; see the notes after them.", "values": {"sites": {"La1": {"Vzz_1e21_V_per_m2": 4.08, "asymmetry": 0.42, "isotope": "139La", "quadrupole_coupling_size_MHz": 20.3, "highest_NQR_line_MHz": 4.28}, "La2": {"Vzz_1e21_V_per_m2": 15.8, "asymmetry": 0.01, "isotope": "139La", "quadrupole_coupling_size_MHz": 78.8, "highest_NQR_line_MHz": 16.9}, "Sc": {"Vzz_1e21_V_per_m2": -1.76, "asymmetry": 0.54, "isotope": "45Sc", "quadrupole_coupling_size_MHz": 9.36, "highest_NQR_line_MHz": 1.94}, "Ga1": {"Vzz_1e21_V_per_m2": 7.9, "asymmetry": 0.72, "Vzz_axis": "towards a neighbouring Ga", "isotope": "69Ga", "quadrupole_coupling_size_MHz": 32.6, "highest_NQR_line_MHz": 17.7}, "Ga2": {"Vzz_1e21_V_per_m2": -4.09, "asymmetry": 0.23, "Vzz_axis": "at 70° to its shortest bond (to Ga)", "isotope": "69Ga", "quadrupole_coupling_size_MHz": 16.9, "highest_NQR_line_MHz": 8.53}}}, "structure": {"cell": {"a": 12.052, "b": 4.493, "c": 9.113, "beta": 108.04}, "sites": [["La", "2a", 0, 0, 0], ["La", "4i", 0.3864, 0, 0.303], ["Sc", "4i", 0.3103, 0, 0.6475], ["Ga", "4i", 0.0821, 0, 0.4152], ["Ga", "4i", 0.2715, 0, 0.9356]], "relaxed_in": "r²SCAN", "starting_structure": "a calculated one from the Alexandria database"}, "ground_state": {"method": "r²SCAN", "program": "dft", "energy_above_hull_meV_per_atom": 77, "magnetic_order": "none"}, "notes_on_the_results": {"notes": ["By Löwdin's projections, Ga1's p orbital along the axis of Vzz holds 0.78 electrons, and the two across it 0.94 each on average; Ga2's p orbital along the axis of Vzz holds 0.88 electrons, and the two across it 0.80 each on average. These counts move charge from anions to cations, so they compare only between sites with like neighbours, and to about 0.03 electron. In our tests an imbalance of under 0.2 electron followed the gradient poorly.", "At La1, La2 and Sc, a coarser mesh of k-points may change the gradient by up to a quarter, or by 0.04 × 10²¹ V/m² where it is small."]}, "run_times": {"this_property": ["r²SCAN single point with electric field gradients, 2 runs (9 atoms): 26 s (1,728 k-points) and 27 s (800 k-points) on 16 vCPUs.", "r²SCAN single point (9 atoms, 400 k-points): 14 s on 16 vCPUs (AMD EPYC).", "Together these used 18 vCPU-minutes."]}}